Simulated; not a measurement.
{"series": "The resistance of grain boundaries in Au (fcc): symmetric tilt about [001]", "what_changes": "the tilt angle, which is 0° on (100). A member keeps its usual name, which may be another description of the same boundary.", "about": "These values are gathered from the members' own records, and the series may have further members that aren't given here. A pair of members is compared in the methods that have both. The methods disagree on it if two put it in opposite orders, each by more than any stated margin, and it's otherwise too close to tell if one is within that margin. Signs are counted likewise. A percentage is null where the mean size is within the margin. Agreement between methods doesn't show that they're right.", "quantities": [{"quantity": "the specific resistance at 300 K, in fΩ m²", "methods_and_checks": ["Landauer transmission from plane-wave DFT, in r²SCAN, PBEsol, LAK (the meta-GGA of Lebeda, Aschebrock and Kümmel) and PBEsol+SOC (with spin–orbit coupling), across one flat, ordered boundary that r²SCAN relaxed from potentials' proposals. The resistance leaves out the perfect crystals' ballistic one. This method missed its lab check. As a share of what measured polycrystals show for each boundary crossed, which is itself uncertain by up to twofold, the median resistance of clean coincidence boundaries was about 90% in Al, 20% in Cu and 20% in Ni. Against less certain measurements it was about 50% in Au and 80% in Mo. Aluminium's coherent twin resisted 9 times as much as in its one measurement, in each of two programs. Earlier studies by this method missed too, as real boundaries in bulk metals resisted more than the calculated ones."], "members": [{"member": "Σ37 (610)[001] symmetric tilt boundary, at 18.9°", "note": "Few or none of the search's random starts led straight to this form, so a lower one may well exist.", "r²SCAN": 0.183, "PBEsol": 0.198, "LAK": 0.169, "PBEsol+SOC": 0.224}, {"member": "Σ13 (510)[001] symmetric tilt boundary, at 22.6°", "r²SCAN": 0.166, "PBEsol": 0.181, "LAK": 0.152, "PBEsol+SOC": 0.206}, {"member": "Σ17 (410)[001] symmetric tilt boundary, at 28.1°", "r²SCAN": 0.196, "PBEsol": 0.213, "LAK": 0.18, "PBEsol+SOC": 0.241}, {"member": "Σ5 (310)[001] symmetric tilt boundary, at 36.9°", "r²SCAN": 0.211, "PBEsol": 0.233, "LAK": 0.19, "PBEsol+SOC": 0.265}, {"member": "Σ29 (520)[001] symmetric tilt boundary, at 43.6°", "r²SCAN": 0.256, "PBEsol": 0.28, "LAK": 0.233, "PBEsol+SOC": 0.313}, {"member": "Σ5 (210)[001] symmetric tilt boundary, at 53.1°", "r²SCAN": 0.259, "PBEsol": 0.28, "LAK": 0.24, "PBEsol+SOC": 0.316}, {"member": "Σ17 (530)[001] symmetric tilt boundary, at 61.9°", "r²SCAN": 0.167, "PBEsol": 0.177, "LAK": 0.157, "PBEsol+SOC": 0.195}, {"member": "Σ13 (320)[001] symmetric tilt boundary, at 67.4°", "r²SCAN": 0.146, "PBEsol": 0.156, "LAK": 0.138, "PBEsol+SOC": 0.172}, {"member": "Σ25 (430)[001] symmetric tilt boundary, at 73.7°", "note": "The bicrystal in which it was searched was distorted even in its grains' middles, so thicker grains may have another form.", "r²SCAN": 0.125, "PBEsol": 0.133, "LAK": 0.117, "PBEsol+SOC": 0.145}, {"member": "Σ41 (540)[001] symmetric tilt boundary, at 77.3°", "note": "The bicrystal in which it was searched was distorted even in its grains' middles, so thicker grains may have another form.", "r²SCAN": 0.1, "PBEsol": 0.104, "LAK": 0.0954, "PBEsol+SOC": 0.112}], "agreement": {"margin": 0.02, "all methods": {"on_each_member's_sign": {"agree": 10, "disagree": 0}, "on_each_pair's_order": {"agree": 37, "disagree": 0, "too_close_to_tell": 8}}, "PBEsol against r²SCAN": {"on_each_member's_sign": {"agree": 10, "disagree": 0}, "on_each_pair's_order": {"agree": 38, "disagree": 0, "too_close_to_tell": 7}, "mean_difference": 0.0146, "mean_absolute_difference_as_percent_of_the_mean_size": 8.1, "mean_absolute_difference_in_changes_between_members_as_percent_of_their_mean_size": 12.7}, "LAK against r²SCAN": {"on_each_member's_sign": {"agree": 10, "disagree": 0}, "on_each_pair's_order": {"agree": 37, "disagree": 0, "too_close_to_tell": 8}, "mean_difference": -0.0138, "mean_absolute_difference_as_percent_of_the_mean_size": 7.6, "mean_absolute_difference_in_changes_between_members_as_percent_of_their_mean_size": 11.9}, "PBEsol+SOC against r²SCAN": {"on_each_member's_sign": {"agree": 10, "disagree": 0}, "on_each_pair's_order": {"agree": 38, "disagree": 0, "too_close_to_tell": 7}, "mean_difference": 0.038, "mean_absolute_difference_as_percent_of_the_mean_size": 21.0, "mean_absolute_difference_in_changes_between_members_as_percent_of_their_mean_size": 30.8}}}]}